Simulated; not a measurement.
{"formula": "Sc0.75Hf0.25Al3", "space_group": "Pm-3m", "property": "random alloy", "of": {"alloy": "Sc1-xHfxAl3", "x": 0.25}, "method": {"name": "r²SCAN on a special quasirandom cell of 64 atoms, at 0 K and without the entropy of mixing", "program": "The DFT code, and icet 4.0 for the arrangement", "known_error": "We have no test on such alloys, and in our tests on eight alloys of two metals, the mixing energy missed the measured or fitted one by 17 meV per atom on average, and by 48 in Cu–Au."}, "notes": ["Neither end member was found to have moments, and the cell was calculated without spin.", "The cell holds only 4 Hf atoms, so it is a rough stand-in for a random alloy.", "The distances are means over each shared site's 12 nearest atoms.", "The formation energy is relative to hcp Sc (ferromagnetic in r²SCAN, unlike the real metal; the moments lower that metal by about 40 meV per Sc atom), hcp Hf and fcc Al."], "values": {"mixing_energy_meV_per_atom": -5.3, "interaction_parameter_eV_per_shared_site": -0.112, "formation_energy_eV_per_atom": -0.468, "density_g_per_cm3": 3.9, "volume_Å3_per_atom": 16.95, "volume_above_vegards_law_percent": -0.2, "mean_nearest_neighbour_distances_Å": {"Sc–Al": 2.88, "Hf–Al": 2.88}}, "structure": {"cell": {"a": 4.078}, "sites": [[{"Sc": 0.75, "Hf": 0.25}, "1a", 0, 0, 0], ["Al", "3c", 0, 0.5, 0.5]], "relaxed_in": "r²SCAN", "starting_structure": "one between the relaxed ScAl3 and HfAl3, both begun in the structure of ScAl3, which is a calculated one from the Materials Project"}, "ground_state": {"method": "r²SCAN", "program": "dft", "energy_above_hull_meV_per_atom": 2}, "notes_on_the_results": {"notes": ["Among measured and predicted phases the hull is of ScAl3 (Pm-3m) and HfAl3 (I4/mmm), and lies 7 meV per atom below the end members in this structure, from which the mixing energy is taken.", "The mixing energy takes the end members on the cell's own k-points, and would be −5.3 meV per atom with them on their usual meshes. In our tests on small cells of metals, the k-points left errors of up to 4 meV per atom in the mixing energy.", "The structure is the supercell's average, in ScAl3's symmetry, and the atoms lie up to 0.01 Å from its sites. A learned potential took the relaxation's first steps, and DFT finished it."]}, "run_times": {"this_property": ["r²SCAN single point, 4 runs (4 atoms): from 3 s (500 k-points, spin-polarised, light settings) to 10 s (128 k-points, spin-polarised) on 4 vCPUs, summing to 24 s.", "r²SCAN relaxation, 2 runs (4 atoms, 4 steps): 4 s (9×9×9 k-mesh) and 11 s (3,456 k-points) on 4 vCPUs.", "r²SCAN single point with band energies (4 atoms, 686 k-points, bands at 140 k-points): 4 s on 4 vCPUs (AMD EPYC).", "The learned potential PET-MAD, first guess at the structure, which DFT may not use (4 atoms): 7 s on 4 vCPUs (AMD EPYC).", "r²SCAN single point, 9 runs: from 4 s (4 atoms, 128 k-points, spin-polarised) to 10 s (8 atoms, 216 k-points, spin-polarised, light settings) on 4 vCPUs (Intel Xeon), summing to 56 s.", "r²SCAN single point (64 atoms, 5×5×5 k-mesh): 3.0 min on 16 vCPUs (Intel Xeon).", "r²SCAN relaxation, 2 runs (4 atoms, 4 steps): 5 s (9×9×9 k-mesh) and 9 s (3,456 k-points) on 4 vCPUs (Intel Xeon).", "r²SCAN relaxation (64 atoms, 60 k-points, 4 steps): 1.8 min on 16 vCPUs (Intel Xeon).", "r²SCAN single point with band energies (4 atoms, 686 k-points, bands at 140 k-points): 6 s on 4 vCPUs (Intel Xeon).", "The learned potential PET-MAD, relaxations of the shaken end members, with the choice of their supercell (64 atoms): 26 s on 4 vCPUs (AMD EPYC).", "icet and the learned potential PET-MAD, search for a special quasirandom structure, and its relaxation to start DFT from (64 atoms): 15 s on 4 vCPUs (AMD EPYC).", "Together these used 87 vCPU-minutes.", "Its runs, timed or not, include those on its pure end members."]}}